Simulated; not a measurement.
{"guest": "In", "face": "CsCl-type RuSi(110)", "about": "In in place of Ru, from the face inwards. That bears on whether it gathers at the face of a growing film of RuSi, or is buried in it. The face was cut from the crystal with a = 2.93 Å, with Ru and Si outermost.", "method": "Plane-wave PAW DFT in VASP 6.6.1, with its usual datasets at 450 eV. rev-vdW-DF2 made the structures, from the proposals of the learned potential PET-MAD. RPBE, BEEF-vdW and r²SCAN+rVV10 are single points on those, with all lengths scaled to each one's own lattice. The face is an ideal one, in a small cell with no other defect, and energies are electronic unless they say otherwise. The slab is Ru36Si36, 10.4 Å thick with its lowest 24 atoms held, in a cell of 0.73 nm² by 23.9 Å. Its k-mesh is 3×3 for structures and 4×4 shifted for energies, which are extrapolated from a Gaussian smearing of 0.2 eV, and have a dipole correction. The slab's runs have no spin, and each state was tested for a magnet from one start in rev-vdW-DF2. Against rev-vdW-DF2's, lengths are +0.6% in RPBE, +0.3% in BEEF-vdW, -0.6% in r²SCAN+rVV10. The guest is counted from InH3 less 3/2 H2, in the gas, and the atom that it replaces from solid Ru, which needn't be in equilibrium with this compound.", "search": "One Ru atom was replaced in each of 3 of its planes. At each site, PET-MAD relaxed 32 starts up to 1.5 Å off the site, and DFT the lowest one or two that stayed within 2.4 Å of it and left the other atoms on theirs. Any structure in which whole planes of the film had slid was set aside, even if lower, since these values are for the unfaulted film. The guest may be lower between the atoms, on top of the face, or where a neighbour has filled the site, none of which is sought here, and nor is any barrier.", "known_errors": ["Our check against measurements, mostly quoted ones, had only lone atoms in pure metals, with no halogen and only two on a lattice site. It added the interstitials' zero-point energies. For the deepest H's energy against the enthalpy of solution in the bulk, in 14 cases (H), rev-vdW-DF2 was off by a mean 0.11 eV (24% of their mean size), and by 21% in the changes between them, which met our mark. The first figure is 42% in RPBE, 52% in BEEF-vdW and 23% in r²SCAN+rVV10. For the face's state against the deepest, beside the enthalpy of segregation, in 15 cases (C, S, Si and H), rev-vdW-DF2 was off by a mean 0.29 eV (23% of their mean size), and by 56% in the changes between them, which missed our mark. The first figure is 25% in RPBE, 25% in BEEF-vdW and 30% in r²SCAN+rVV10. Those on a lattice site were off by 0.70 eV (50%) and 0.75 eV (79%), against measurements that we had marked beforehand as weak.", "In random samples, the differences between a case's states and tops moved by a mean 0.01 eV (1% of their mean size) and at most 0.10 eV, in 174 cases, with two more k-points each way in rev-vdW-DF2. Lone atoms' formation energies then moved by a mean 0.01 eV (1% of their mean size) and at most 0.14 eV, in 171 cases. The Bader charges' grid wasn't tested.", "Our DFT code, a second code with its own datasets, differed on the energies between states and tops by a mean 0.02 eV (1% of their mean size) and at most 0.14 eV, in 122 cases, and in r²SCAN+rVV10 by a mean 0.02 eV (1% of their mean size) and at most 0.15 eV, in 122 cases. It didn't repeat the formation energies.", "On lattice sites, a larger slab moved those differences in rev-vdW-DF2 by a mean 0.11 eV (13% of their mean size) and at most 0.53 eV, in 18 cases, and the formation energies by a mean 0.09 eV (5% of their mean size) and at most 0.59 eV, in 20 cases.", "Between the atoms, a larger slab moved those differences in rev-vdW-DF2 by a mean 0.08 eV (4% of their mean size) and at most 0.37 eV, in 9 cases, and the formation energies by a mean 0.05 eV (4% of their mean size) and at most 0.20 eV, in 9 cases.", "With three times the starts, on the same potential, 1 of 119 states and 1 of 15 tops were new or over 0.05 eV lower."], "sites": [{"site_under_the_outermost_atoms_Å": 0.2, "the_guest_lies": "beside or over the vacancy, rather than in it", "formation_energy_eV": {"rev-vdW-DF2": -1.09, "RPBE": -0.56, "BEEF-vdW": -0.8, "r²SCAN+rVV10": -0.78, "range": "0.53 eV, 66% of their mean size", "signs": "agree"}, "energy_over_that_at_4.2_Å_eV": {"rev-vdW-DF2": -3.31, "RPBE": -3.28, "BEEF-vdW": -3.3, "r²SCAN+rVV10": -3.54, "range": "0.26 eV, 8% of their mean size", "signs": "agree"}, "in_rev-vdW-DF2": {"move_off_the_site_Å": 1.15, "height_over_the_clean_face's_outermost_atoms_Å": 0.98, "nearest_neighbours_Å": {"Si": [2.87, 2.87, 2.93, 2.94, 3.44, 3.44], "Ru": [2.94, 2.94]}, "bader_charge_e": 0.47, "largest_move_of_a_film_atom_Å": 0.22, "it_and_its_neighbours_Å": "In 0.00 0.00 0.98; Si -1.51 -2.21 -0.04; Si 1.50 2.22 -0.03; Si 2.64 -0.77 -0.04; Si -2.65 0.78 -0.04; Ru -0.94 2.56 -0.12; Ru 0.94 -2.56 -0.12; Si -0.49 1.37 -2.14; Si 0.49 -1.37 -2.14"}}, {"site_under_the_outermost_atoms_Å": 2.2, "the_guest_lies": "in the site", "formation_energy_eV": {"rev-vdW-DF2": 1.25, "RPBE": 1.81, "BEEF-vdW": 1.57, "r²SCAN+rVV10": 1.69, "range": "0.56 eV, 35% of their mean size", "signs": "agree"}, "energy_over_that_at_4.2_Å_eV": {"rev-vdW-DF2": -0.97, "RPBE": -0.9, "BEEF-vdW": -0.93, "r²SCAN+rVV10": -1.07, "range": "0.17 eV, 18% of their mean size", "signs": "agree"}, "in_rev-vdW-DF2": {"move_off_the_site_Å": 0.21, "height_over_the_clean_face's_outermost_atoms_Å": -2.0, "nearest_neighbours_Å": {"Si": [2.68, 2.68, 2.7, 2.7, 2.78, 2.78, 2.97, 2.97], "Ru": [2.72, 2.72, 2.89, 2.9, 2.98, 2.98]}, "bader_charge_e": 0.48, "largest_move_of_a_film_atom_Å": 0.49, "it_and_its_neighbours_Å": "In 0.00 0.00 -2.00; Si 1.52 2.20 -2.06; Si -1.52 -2.20 -2.06; Si -2.60 0.74 -2.07; Si 2.60 -0.74 -2.07; Ru -1.87 -0.67 -0.15; Ru 1.87 0.67 -0.15; Si -0.52 1.45 -4.32; Si 0.52 -1.45 -4.32; Ru -0.97 2.72 -2.18; Ru 0.97 -2.72 -2.18; Si 0.58 -1.64 0.40; Si -0.58 1.64 0.40; Ru -1.91 -0.67 -4.19; Ru 1.91 0.67 -4.19"}}, {"site_under_the_outermost_atoms_Å": 4.2, "the_guest_lies": "in the site", "formation_energy_eV": {"rev-vdW-DF2": 2.22, "RPBE": 2.71, "BEEF-vdW": 2.5, "r²SCAN+rVV10": 2.76, "range": "0.54 eV, 21% of their mean size", "signs": "agree"}, "in_rev-vdW-DF2": {"move_off_the_site_Å": 0.08, "height_over_the_clean_face's_outermost_atoms_Å": -4.16, "nearest_neighbours_Å": {"Si": [2.67, 2.67, 2.7, 2.7, 2.72, 2.72, 2.77, 2.77], "Ru": [2.83, 2.83, 2.9, 2.91, 2.93, 2.93]}, "bader_charge_e": 0.46, "largest_move_of_a_film_atom_Å": 0.25, "it_and_its_neighbours_Å": "In 0.00 0.00 -4.16; Si 1.52 2.20 -4.16; Si -1.52 -2.20 -4.16; Si 2.60 -0.74 -4.16; Si -2.60 0.74 -4.16; Si 0.52 -1.46 -6.40; Si -0.52 1.46 -6.40; Si 0.52 -1.46 -1.87; Si -0.52 1.46 -1.87; Ru 1.90 0.67 -2.18; Ru -1.90 -0.67 -2.18; Ru -0.98 2.74 -4.22; Ru 0.98 -2.74 -4.22; Ru -1.93 -0.68 -6.27; Ru 1.93 0.68 -6.27"}}], "run_times": ["rev-vdW-DF2 single points on a crystal at several volumes in VASP, 2 runs (2 atoms): 370 s each on 16 vCPUs (AMD EPYC).", "RPBE single points on a crystal at several volumes in VASP, 2 runs (2 atoms): 31 to 45 s each on 16 vCPUs (AMD EPYC).", "BEEF-vdW single points on a crystal at several volumes in VASP, 2 runs (2 atoms): 384 to 431 s each on 16 vCPUs (AMD EPYC).", "r²SCAN+rVV10 single points on a crystal at several volumes in VASP, 2 runs (2 atoms): 89 to 132 s each on 16 vCPUs (AMD EPYC).", "a search with the learned potential PET-MAD, 4 runs (72 atoms): 44 to 127 s each on 16 vCPUs (AMD EPYC, Intel Xeon).", "rev-vdW-DF2 relaxation of a slab in VASP, with the learned potential PET-MAD choosing the steps, 5 runs (72 atoms): 981 to 1,411 s each on 16 vCPUs (AMD EPYC, Intel Xeon).", "rev-vdW-DF2 single point on a slab in VASP, with Bader's charges by critic2, 4 runs (72 atoms): 600 to 910 s each on 16 vCPUs (AMD EPYC).", "RPBE, BEEF-vdW and r²SCAN+rVV10 single points on a slab in VASP, 4 runs (72 atoms): 2,927 to 4,588 s each on 16 vCPUs (AMD EPYC, Intel Xeon).", "rev-vdW-DF2 test for spin in VASP, 4 runs (72 atoms): 1,622 to 4,299 s each on 16 vCPUs (AMD EPYC).", "rev-vdW-DF2 relaxation of a molecule, and its single points in four functionals, in VASP, 2 runs (2 to 4 atoms): 132 to 344 s each on 16 vCPUs (AMD EPYC)."]}